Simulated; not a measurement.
{"formula": "Rb2B12H12", "space_group": "Fm-3", "property": "effective masses", "method": {"name": "r²SCAN without spin–orbit coupling or phonons, as the bare bands' conductivity masses, averaged over each edge's carriers at 300 K", "program": "The DFT code and BoltzTraP2 26.3.1", "known_error": "We have no test on bands as narrow as its holes', whose masses depend strongly on the functional, and whose real carriers often hop as small polarons, while in our tests the electrons' masses of 12 semiconductors were 8% off HSE06's."}, "notes": ["The distance to the next band is the least at one k-point, among the states within 0.1 eV of the edge.", "Coordinates of k are in the reciprocal axes of the conventional cell.", "The remaining notes are on the crystal's structure and ground state.", "The gap in r²SCAN is typically 20 to 30% too narrow, by our tests."], "values": {"electron_mass_mₑ": 0.57, "electron_density_of_states_mass_mₑ": 0.56, "effective_density_of_conduction_states_at_300_K_per_cm3": 1.1e+19, "conduction_bottom_at": "Γ", "distance_to_the_next_conduction_band_eV": 1.27, "hole_mass_mₑ": 19, "hole_density_of_states_mass_mₑ": 29, "effective_density_of_valence_states_at_300_K_per_cm3": 3.9e+21, "valence_top_at": "near k = (1, 0.36, 0)", "distance_to_the_next_valence_band_eV": 0.0}, "structure": {"cell": {"a": 10.843}, "sites": [["Rb", "8c", 0.25, 0.25, 0.25], ["B", "48h", 0, 0.0816, 0.1326], ["H", "48h", 0, 0.1384, 0.2273]], "relaxed_in": "r²SCAN", "starting_structure": "a calculated one from the Materials Project"}, "ground_state": {"method": "r²SCAN", "program": "dft", "energy_above_hull_meV_per_atom": 0, "magnetic_order": "none"}, "run_times": {"this_property": ["r²SCAN single point with band energies, 2 runs (26 atoms, 3×3×3 k-mesh): 5 s (bands at 1 k-point) and 9 s (bands at 18 k-points) on 4 vCPUs (AMD EPYC).", "r²SCAN single point with band energies, 4 runs (26 atoms, 3×3×3 k-mesh): from 9 s (bands at 120 k-points) to 19 s (bands at 320 k-points) on 16 vCPUs (AMD EPYC), summing to 53 s.", "BoltzTraP2, band interpolation and Boltzmann transport (26 atoms, 10 bands, 358 irreducible k-points): 6 s on 4 vCPUs (Intel Xeon).", "Together these used 15 vCPU-minutes."]}}